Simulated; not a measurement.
{"formula": "MgSn(BO3)2", "space_group": "R-3", "property": "band gap", "method": {"name": "HSE06, without phonons or spin–orbit coupling, but for the values that name the coupling", "program": "dft"}, "notes": ["HSE06's band edges were sought on its k-mesh, at points where the ground state's bands lie at or near their edges, and where its own levels pointed to a narrower gap. So a place that symmetry doesn't fix is usually taken from those bands, and is only rough.", "The change that spin–orbit coupling makes to the gap is from HSE06 made self-consistent with it.", "Coordinates of k are in the reciprocal axes of the conventional cell."], "structure": {"cell": {"a": 4.715, "c": 14.935}, "sites": [["Mg", "3a", 0, 0, 0], ["Sn", "3b", 0, 0, 0.5], ["B", "6c", 0, 0, 0.248], ["O", "18f", 0.0023, 0.2931, 0.2485]], "relaxed_in": "r²SCAN", "starting_structure": "a calculated one from the Materials Project"}, "values": {"band_gap_eV": 5.84, "gap_type": "indirect", "valence_top_at": "near k = (0.33, 0.24, 0.02)", "conduction_bottom_at": "Γ", "least_direct_gap_eV": 5.93, "least_direct_gap_at": "Γ", "band_gap_with_spin_orbit_eV": 5.84, "least_direct_gap_with_spin_orbit_eV": 5.93}, "ground_state": {"method": "r²SCAN", "program": "dft", "energy_above_hull_meV_per_atom": 0, "band_gap_eV": 4.68, "band_gap_with_spin_orbit_eV": 4.68, "magnetic_order": "none"}, "notes_on_the_results": {"on_the_method": {"known_error": "In our tests on crystals other than halides to which it gave 4 to 6 eV, HSE06 missed 14 measured band gaps by 0.4 eV on average, nearly always too narrow, and 28 edges of absorption by as much, either way."}}, "run_times": {"this_property": ["HSE06 single point with band energies, 2 runs (10 atoms, bands at 1 k-point): 11 s (4×4×4 k-mesh) and 11 s (50 k-points) on 16 vCPUs (AMD EPYC).", "HSE06+SOC single point with band energies (10 atoms, 50 k-points, bands at 1 k-point): 42 s on 16 vCPUs (AMD EPYC).", "Together these used 17 vCPU-minutes."]}}